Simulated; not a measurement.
{"formula": "Na3YCl6", "space_group": "P2_1/c", "property": "relaxed structure and formation energy", "method": {"name": "r²SCAN+rVV10", "program": "dft", "known_error": "On compounds with a large volume per atom in our tests, it missed measured formation enthalpies by 0.06 eV per atom and volumes by 1.7% on average. Its competing phases and elements may have used one too. Put on one zero, their energies agreed within 0.13 meV per atom in nine of ten, but about one magnetic run in fifty ended in another state."}, "notes": ["A learned potential took the relaxation's first steps, and DFT finished it. No distortion of lower symmetry was looked for, except any that an order of spins or orbitals brings, so the crystal may be unstable against one.", "The hull is built from a list of measured and predicted phases of these elements, in the same method. Most of those were relaxed by a learned potential and then loosely by DFT, which in a few left the potential's cell as it was.", "In our tests the cohesive energies of 22 transition metals missed by 0.4 eV per atom on average, and a compound carries its elements' errors in proportion.", "A label such as Na1 counts that element's sites, in the structure's order.", "The formation energy is relative to bcc Na, hcp Y (ferromagnetic in r²SCAN+rVV10, unlike the real metal; the moments lower that metal by about 40 meV per Y atom) and Cl₂ molecules.", "The gap of a halide in r²SCAN+rVV10 is typically 25 to 35% too narrow, by our tests."], "values": {"formation_energy_eV_per_atom": -2.367, "energy_above_hull_meV_per_atom": 5, "cohesive_energy_eV_per_atom": 3.93, "band_gap_eV": 5.74, "gap_is_direct": true, "least_direct_gap_eV": 5.74, "density_g_per_cm3": 2.53, "volume_Å3_per_atom": 24.31, "magnetic_order": "none", "dimensions_of_bonding": 3, "is_polar": false, "nearest_neighbours_Å": {"Y–Cl": 2.62, "Na–Cl": 2.69}, "neighbours": {"Na1": "6 Cl (2 at 2.69, 2 at 2.72 and 2 at 2.82 Å) [NaCl₆ octahedron, angles 86 to 94°]", "Na2": "7 Cl at 2.79 to 3.47 Å [1 more Cl at 3.75 Å]", "Y": "6 Cl (2 at 2.62, 2 at 2.63 and 2 at 2.65 Å) [YCl₆ octahedron]", "Cl1": "1 Y at 2.62 Å and 4 Na (2 at 2.69 to 2.79 and 2 at 3.15 to 3.47 Å)", "Cl2": "1 Y at 2.63 Å and 3 Na (1 at 2.72, 1 at 2.83 and 1 at 3.05 Å)", "Cl3": "1 Y at 2.65 Å and 3 Na (2 at 2.81 and 1 at 2.82 Å)"}, "shortest_distances_of_other_pairs_Å": {"Na–Na": 3.85, "Na–Y": 3.96}, "lowest_mixture_of_other_formulas": [{"formula": "NaYCl4", "space_group": "P-1", "share_of_atoms": 0.6, "formation_energy_eV_per_atom": -2.521, "structure_is_from": "the Materials Project"}, {"formula": "NaCl", "space_group": "Fm-3m", "share_of_atoms": 0.4, "formation_energy_eV_per_atom": -2.147, "structure_is_from": "the Materials Project"}], "energy_above_that_mixture_meV_per_atom": 5}, "measured": ["Measured at an unlisted temperature: a = 6.856 Å, b = 7.255 Å, c = 12.157 Å and β = 123.45° (Liao and Dronskowski, Acta Crystallographica E, 2004; COD 2203822). The relaxed volume is 3.6% smaller. In the measured cell, the relaxed fractional coordinates put every atom within 0.13 Å of its measured place.", "Measured: volume 25.23 Å³/atom (293 K, diffraction)."], "structure": {"cell": {"a": 6.705, "b": 7.228, "c": 11.946, "beta": 122.89}, "sites": [["Na", "2a", 0, 0, 0], ["Na", "4e", 0.2081, 0.0877, 0.7419], ["Y", "2d", 0.5, 0, 0.5], ["Cl", "4e", 0.1112, 0.1802, 0.4311], ["Cl", "4e", 0.2514, 0.6915, 0.4204], ["Cl", "4e", 0.4051, 0.063, 0.2575]], "relaxed_in": "r²SCAN+rVV10", "before_relaxation": {"source": "a measured one from the Crystallography Open Database", "space_group": "P2_1/c", "cell": {"a": 6.856, "b": 7.255, "c": 12.157, "beta": 123.45}, "sites": [["Na", "2a", 0, 0, 0], ["Na", "4e", 0.2195, 0.0749, 0.7421], ["Y", "2d", 0.5, 0, 0.5], ["Cl", "4e", 0.1212, 0.1795, 0.4362], ["Cl", "4e", 0.2544, 0.6947, 0.4229], ["Cl", "4e", 0.3983, 0.0648, 0.2605]]}}, "notes_on_the_results": {"notes": ["Through its 6 Cl, Na1 shares faces with 2 Na, edges with 2 Na, and corners with 4 Na (Na–Cl–Na 106 to 126°) and 6 Y. Through its 7 Cl, Na2 shares a face with 1 Na, edges with 4 Na and 3 Y, and corners with 6 Na and 1 Y. Through its 6 Cl, Y shares edges with 6 Na, and corners with 8 Na.", "Another structure of this formula, one built by analogy with a form of Na₃SmCl₆, in space group R3, lies 3 meV per atom below the crystal, which counts as a tie, and its volume is about 4% larger.", "No moments survive from a start with parallel spins.", "The band gap is direct, at Γ. The conduction bands are as low at the zone-boundary point k = (0.5, 0, 0), to within 0.01 eV. Here k is in the reciprocal axes of the conventional cell."]}, "run_times": {"relaxation_and_ground_state": ["r²SCAN+rVV10 single point, 2 runs (20 atoms): 10 s (24 k-points, spin-polarised) and 11 s (90 k-points) on 16 vCPUs (AMD EPYC).", "r²SCAN+rVV10 relaxation (20 atoms, 24 k-points, 5 steps): 11 s on 16 vCPUs (AMD EPYC).", "r²SCAN+rVV10 single point with band energies, 2 runs (20 atoms, 24 k-points): 8 s (bands at 24 k-points) and 12 s (bands at 51 k-points) on 16 vCPUs (AMD EPYC).", "Together these used 14 vCPU-minutes."]}}